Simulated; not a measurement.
{"series": "Loss of CO from Co(CO)2(NO)Z (Z neutral) as a neutral molecule, in the gas", "what_changes": "the ligand Z, which stays", "about": "These values are gathered from the members' own records, and the series may have further members that aren't given here. A pair of members is compared in the methods that have both. The methods disagree on it if two put it in opposite orders, each by more than any stated margin, and it's otherwise too close to tell if one is within that margin. Signs are counted likewise. A percentage is null where the mean size is within the margin. Agreement between methods doesn't show that they're right.", "quantities": [{"quantity": "the reaction's enthalpy at 298 K, in kJ/mol", "methods_and_checks": ["Single points, in Gaussian bases, on PBE0-D3(BJ) structures, with shared vibrational and spin–orbit terms. CCSD(T) is in a triple-zeta basis, with MP2's correction to quadruple zeta. A member may never have been made. The check that follows covers only the members that are marked as within it. On 25 measured binding enthalpies of neutral ligands (mostly CO on transition metals, and amines and ethers on group 13), ωB97M-V is off by a mean of 13 kJ/mol (12%), and misses the marks that were set beforehand."], "members": [{"member": "Co(C2H4)(CO)2(NO) (Z = C2H4, ethylene)", "note": "It's within the check. Without the double hybrid the functionals' values of the reaction energy still span 68 kJ/mol, and no CCSD(T) decides between them. In ωB97M-V, Co(C2H4)(CO)2(NO) is a mixture of spins (⟨S²⟩ is 0.68, against 0.00 for a pure singlet), and its energy isn't corrected for that. The DFT code warned of Co(C2H4)(CO)2(NO) in r²SCAN-D4 (changed spin), so that method's value is less sure. In ωB97M-V, Co(C2H4)(CO)(NO) is a mixture of spins (⟨S²⟩ is 0.92, against 0.00 for a pure singlet), and its energy isn't corrected for that. The DFT code warned of Co(C2H4)(CO)(NO) in r²SCAN-D4 (changed spin), so that method's value is less sure. Its own record has more doubts.", "ωB97M-V": 76.9, "PBE0-D3(BJ)": 101.1, "r²SCAN-D4": 145.4, "ωB97M(2)": 185.5}, {"member": "Co(vtms)(CO)2(NO) (Z = vtms, vinyltrimethylsilane)", "note": "It's within the check. Without the double hybrid the functionals' values of the reaction energy still span 66 kJ/mol, and no CCSD(T) decides between them. In ωB97M-V, Co(vtms)(CO)2(NO) is a mixture of spins (⟨S²⟩ is 0.69, against 0.00 for a pure singlet), and its energy isn't corrected for that. The DFT code warned of Co(vtms)(CO)2(NO) in r²SCAN-D4 (changed spin), so that method's value is less sure. In ωB97M-V, Co(vtms)(CO)(NO) is a mixture of spins (⟨S²⟩ is 0.94, against 0.00 for a pure singlet), and its energy isn't corrected for that. The DFT code warned of Co(vtms)(CO)(NO) in r²SCAN-D4 (changed spin), so that method's value is less sure. Its own record has more doubts.", "ωB97M-V": 77.7, "PBE0-D3(BJ)": 100.6, "r²SCAN-D4": 144.0, "ωB97M(2)": 184.6}, {"member": "Co(C2Me2)(CO)2(NO) (Z = C2Me2, 2-butyne)", "note": "It's within the check. Without the double hybrid the functionals' values of the reaction energy still span 54 kJ/mol, and no CCSD(T) decides between them. In ωB97M-V, Co(C2Me2)(CO)2(NO) is a mixture of spins (⟨S²⟩ is 0.76, against 0.00 for a pure singlet), and its energy isn't corrected for that. The DFT code warned of Co(C2Me2)(CO)2(NO) in r²SCAN-D4 (changed spin), so that method's value is less sure. In ωB97M-V, Co(C2Me2)(CO)(NO) is a mixture of spins (⟨S²⟩ is 0.84, against 0.00 for a pure singlet), and its energy isn't corrected for that. The DFT code warned of Co(C2Me2)(CO)(NO) in r²SCAN-D4 (changed spin), so that method's value is less sure.", "ωB97M-V": 47.6, "PBE0-D3(BJ)": 66.3, "r²SCAN-D4": 101.3, "ωB97M(2)": 120.3}, {"member": "Co(CO)2(NO)(N2) (Z = N2, dinitrogen)", "note": "It's within the check. Without the double hybrid the functionals' values of the reaction energy still span 62 kJ/mol, and no CCSD(T) decides between them. In ωB97M-V, Co(CO)2(NO)(N2) is a mixture of spins (⟨S²⟩ is 0.83, against 0.00 for a pure singlet), and its energy isn't corrected for that. The DFT code warned of Co(CO)2(NO)(N2) in r²SCAN-D4 (changed spin), so that method's value is less sure. In ωB97M-V, Co(CO)(NO)(N2) is a mixture of spins (⟨S²⟩ is 1.13, against 0.00 for a pure singlet), and its energy isn't corrected for that. Its own record has more doubts.", "ωB97M-V": 112.8, "PBE0-D3(BJ)": 134.6, "r²SCAN-D4": 174.7, "ωB97M(2)": 211.5}, {"member": "Co(CO)2(NO)(CNMe) (Z = CNMe, methyl isocyanide)", "note": "It's within the check. Without the double hybrid the functionals' values of the reaction energy still span 77 kJ/mol, and no CCSD(T) decides between them. In ωB97M-V, Co(CO)2(NO)(CNMe) is a mixture of spins (⟨S²⟩ is 0.62, against 0.00 for a pure singlet), and its energy isn't corrected for that. The DFT code warned of Co(CO)2(NO)(CNMe) in r²SCAN-D4 (changed spin), so that method's value is less sure. In ωB97M-V, Co(CO)(NO)(CNMe) is a mixture of spins (⟨S²⟩ is 1.12, against 0.00 for a pure singlet), and its energy isn't corrected for that. Its own record has more doubts.", "ωB97M-V": 112.1, "PBE0-D3(BJ)": 139.7, "r²SCAN-D4": 189.0, "ωB97M(2)": 254.8}, {"member": "Co(CO)2(NO)(PH3) (Z = PH3, phosphine)", "note": "It's within the check. Without the double hybrid the functionals' values of the reaction energy still span 83 kJ/mol, and no CCSD(T) decides between them. In ωB97M-V, Co(CO)2(NO)(PH3) is a mixture of spins (⟨S²⟩ is 0.58, against 0.00 for a pure singlet), and its energy isn't corrected for that. The DFT code warned of Co(CO)2(NO)(PH3) in r²SCAN-D4 (changed spin), so that method's value is less sure. In ωB97M-V, Co(CO)(NO)(PH3) is a mixture of spins (⟨S²⟩ is 1.14, against 0.00 for a pure singlet), and its energy isn't corrected for that. Its own record has more doubts.", "ωB97M-V": 118.2, "PBE0-D3(BJ)": 148.3, "r²SCAN-D4": 201.3, "ωB97M(2)": 272.5}, {"member": "Co(CO)2(NO)(PMe3) (Z = PMe3, trimethylphosphine)", "note": "It's within the check. Without the double hybrid the functionals' values of the reaction energy still span 90 kJ/mol, and no CCSD(T) decides between them. In ωB97M-V, Co(CO)2(NO)(PMe3) is a mixture of spins (⟨S²⟩ is 0.52, against 0.00 for a pure singlet), and its energy isn't corrected for that. The DFT code warned of Co(CO)2(NO)(PMe3) in r²SCAN-D4 (changed spin), so that method's value is less sure. In ωB97M-V, Co(CO)(NO)(PMe3) is a mixture of spins (⟨S²⟩ is 1.17, against 0.00 for a pure singlet), and its energy isn't corrected for that. Its own record has more doubts.", "ωB97M-V": 123.1, "PBE0-D3(BJ)": 155.8, "r²SCAN-D4": 212.9, "ωB97M(2)": 295.8}, {"member": "Co(CO)2(NO)(PEt3) (Z = PEt3, triethylphosphine)", "note": "It's within the check. Without the double hybrid the functionals' values of the reaction energy still span 89 kJ/mol, and no CCSD(T) decides between them. In ωB97M-V, Co(CO)2(NO)(PEt3) is a mixture of spins (⟨S²⟩ is 0.50, against 0.00 for a pure singlet), and its energy isn't corrected for that. The DFT code warned of Co(CO)2(NO)(PEt3) in r²SCAN-D4 (changed spin), so that method's value is less sure. In ωB97M-V, Co(CO)(NO)(PEt3) is a mixture of spins (⟨S²⟩ is 1.17, against 0.00 for a pure singlet), and its energy isn't corrected for that. Its own record has more doubts.", "ωB97M-V": 125.2, "PBE0-D3(BJ)": 157.2, "r²SCAN-D4": 214.7, "ωB97M(2)": 301.3}, {"member": "Co(CO)2(NO)(NH3) (Z = NH3, ammine)", "note": "It's within the check. Without the double hybrid the functionals' values of the reaction energy still span 69 kJ/mol, and no CCSD(T) decides between them. In ωB97M-V, Co(CO)2(NO)(NH3) is a mixture of spins (⟨S²⟩ is 0.97, against 0.00 for a pure singlet), and its energy isn't corrected for that. The DFT code warned of Co(CO)2(NO)(NH3) in r²SCAN-D4 (changed spin), so that method's value is less sure. In ωB97M-V, Co(CO)(NO)(NH3) is a mixture of spins (⟨S²⟩ is 1.24, against 0.00 for a pure singlet), and its energy isn't corrected for that.", "ωB97M-V": 98.8, "PBE0-D3(BJ)": 125.2, "r²SCAN-D4": 168.1, "ωB97M(2)": 182.7}, {"member": "Co(CO)2(NO)(NMe3) (Z = NMe3, trimethylamine)", "note": "It's within the check. Without the double hybrid the functionals' values of the reaction energy still span 68 kJ/mol, and no CCSD(T) decides between them. In ωB97M-V, Co(CO)2(NO)(NMe3) is a mixture of spins (⟨S²⟩ is 0.99, against 0.00 for a pure singlet), and its energy isn't corrected for that. The DFT code warned of Co(CO)2(NO)(NMe3) in r²SCAN-D4 (changed spin), so that method's value is less sure. In ωB97M-V, Co(CO)(NO)(NMe3) is a mixture of spins (⟨S²⟩ is 1.26, against 0.00 for a pure singlet), and its energy isn't corrected for that.", "ωB97M-V": 104.3, "PBE0-D3(BJ)": 129.1, "r²SCAN-D4": 171.9, "ωB97M(2)": 187.7}, {"member": "Co(CO)2(NO)(py) (Z = py, pyridine)", "note": "It's within the check. Without the double hybrid the functionals' values of the reaction energy still span 69 kJ/mol, and no CCSD(T) decides between them. In ωB97M-V, Co(CO)2(NO)(py) is a mixture of spins (⟨S²⟩ is 0.98, against 0.00 for a pure singlet), and its energy isn't corrected for that. The DFT code warned of Co(CO)2(NO)(py) in r²SCAN-D4 (changed spin), so that method's value is less sure. In ωB97M-V, Co(CO)(NO)(py) is a mixture of spins (⟨S²⟩ is 1.25, against 0.00 for a pure singlet), and its energy isn't corrected for that.", "ωB97M-V": 99.3, "PBE0-D3(BJ)": 125.6, "r²SCAN-D4": 168.2, "ωB97M(2)": 184.3}, {"member": "Co(CO)2(NO)(NCMe) (Z = NCMe, acetonitrile)", "note": "It's within the check. Without the double hybrid the functionals' values of the reaction energy still span 64 kJ/mol, and no CCSD(T) decides between them. In ωB97M-V, Co(CO)2(NO)(NCMe) is a mixture of spins (⟨S²⟩ is 0.92, against 0.00 for a pure singlet), and its energy isn't corrected for that. The DFT code warned of Co(CO)2(NO)(NCMe) in r²SCAN-D4 (changed spin), so that method's value is less sure. In ωB97M-V, Co(CO)(NO)(NCMe) is a mixture of spins (⟨S²⟩ is 1.18, against 0.00 for a pure singlet), and its energy isn't corrected for that.", "ωB97M-V": 101.5, "PBE0-D3(BJ)": 125.2, "r²SCAN-D4": 165.3, "ωB97M(2)": 190.1}, {"member": "Co(CO)2(NO)(OH2) (Z = OH2, aqua)", "note": "It's within the check. Without the double hybrid the functionals' values of the reaction energy still span 62 kJ/mol, and no CCSD(T) decides between them. In ωB97M-V, Co(CO)2(NO)(OH2) is a mixture of spins (⟨S²⟩ is 1.07, against 0.00 for a pure singlet), and its energy isn't corrected for that. In ωB97M-V, Co(CO)(NO)(OH2) is a mixture of spins (⟨S²⟩ is 1.29, against 0.00 for a pure singlet), and its energy isn't corrected for that.", "ωB97M-V": 97.3, "PBE0-D3(BJ)": 120.8, "r²SCAN-D4": 159.1, "ωB97M(2)": 165.6}, {"member": "Co(CO)2(NO)(thf) (Z = thf, tetrahydrofuran)", "note": "It's within the check. Without the double hybrid the functionals' values of the reaction energy still span 64 kJ/mol, and no CCSD(T) decides between them. In ωB97M-V, Co(CO)2(NO)(thf) is a mixture of spins (⟨S²⟩ is 1.06, against 0.00 for a pure singlet), and its energy isn't corrected for that. The DFT code warned of Co(CO)2(NO)(thf) in r²SCAN-D4 (changed spin), so that method's value is less sure. In ωB97M-V, Co(CO)(NO)(thf) is a mixture of spins (⟨S²⟩ is 1.29, against 0.00 for a pure singlet), and its energy isn't corrected for that.", "ωB97M-V": 91.5, "PBE0-D3(BJ)": 115.7, "r²SCAN-D4": 155.1, "ωB97M(2)": 165.4}, {"member": "Co(CO)2(NO)(SMe2) (Z = SMe2, dimethyl sulfide)", "note": "It's within the check. Without the double hybrid the functionals' values of the reaction energy still span 72 kJ/mol, and no CCSD(T) decides between them. In ωB97M-V, Co(CO)2(NO)(SMe2) is a mixture of spins (⟨S²⟩ is 0.84, against 0.00 for a pure singlet), and its energy isn't corrected for that. The DFT code warned of Co(CO)2(NO)(SMe2) in r²SCAN-D4 (changed spin), so that method's value is less sure. In ωB97M-V, Co(CO)(NO)(SMe2) is a mixture of spins (⟨S²⟩ is 1.16, against 0.00 for a pure singlet), and its energy isn't corrected for that.", "ωB97M-V": 107.3, "PBE0-D3(BJ)": 133.3, "r²SCAN-D4": 178.9, "ωB97M(2)": 210.8}], "agreement": {"margin": 4.0, "all methods": {"on_each_member's_sign": {"agree": 15, "disagree": 0}, "on_each_pair's_order": {"agree": 80, "disagree": 5, "too_close_to_tell": 20}}, "PBE0-D3(BJ) against ωB97M-V": {"on_each_member's_sign": {"agree": 15, "disagree": 0}, "on_each_pair's_order": {"agree": 92, "disagree": 0, "too_close_to_tell": 13}, "mean_difference": 25.7, "mean_absolute_difference_as_percent_of_the_mean_size": 25.8, "mean_absolute_difference_in_changes_between_members_as_percent_of_their_mean_size": 19.2}, "r²SCAN-D4 against ωB97M-V": {"on_each_member's_sign": {"agree": 15, "disagree": 0}, "on_each_pair's_order": {"agree": 90, "disagree": 1, "too_close_to_tell": 14}, "mean_difference": 70.4, "mean_absolute_difference_as_percent_of_the_mean_size": 70.7, "mean_absolute_difference_in_changes_between_members_as_percent_of_their_mean_size": 51.8}, "ωB97M(2) against ωB97M-V": {"on_each_member's_sign": {"agree": 15, "disagree": 0}, "on_each_pair's_order": {"agree": 82, "disagree": 4, "too_close_to_tell": 19}, "mean_difference": 108.0, "mean_absolute_difference_as_percent_of_the_mean_size": 108.4, "mean_absolute_difference_in_changes_between_members_as_percent_of_their_mean_size": 181.1}}}, {"quantity": "the length of the bond that breaks, in Å", "methods_and_checks": ["Relaxed in PBE0-D3(BJ), in the DFT code. On 33 measured gas-phase bond lengths, PBE0-D3(BJ) is off by a mean of 0.009 Å (0.5%), and passes the marks that were set beforehand."], "members": [{"member": "Co(C2H4)(CO)2(NO) (Z = C2H4, ethylene)", "PBE0-D3(BJ)": 1.785}, {"member": "Co(vtms)(CO)2(NO) (Z = vtms, vinyltrimethylsilane)", "PBE0-D3(BJ)": 1.786}, {"member": "Co(C2Me2)(CO)2(NO) (Z = C2Me2, 2-butyne)", "PBE0-D3(BJ)": 1.782}, {"member": "Co(CO)2(NO)(N2) (Z = N2, dinitrogen)", "PBE0-D3(BJ)": 1.812}, {"member": "Co(CO)2(NO)(CNMe) (Z = CNMe, methyl isocyanide)", "PBE0-D3(BJ)": 1.794}, {"member": "Co(CO)2(NO)(PH3) (Z = PH3, phosphine)", "PBE0-D3(BJ)": 1.787}, {"member": "Co(CO)2(NO)(PMe3) (Z = PMe3, trimethylphosphine)", "PBE0-D3(BJ)": 1.775}, {"member": "Co(CO)2(NO)(PEt3) (Z = PEt3, triethylphosphine)", "PBE0-D3(BJ)": 1.774}, {"member": "Co(CO)2(NO)(NH3) (Z = NH3, ammine)", "PBE0-D3(BJ)": 1.796}, {"member": "Co(CO)2(NO)(NMe3) (Z = NMe3, trimethylamine)", "PBE0-D3(BJ)": 1.794}, {"member": "Co(CO)2(NO)(py) (Z = py, pyridine)", "PBE0-D3(BJ)": 1.798}, {"member": "Co(CO)2(NO)(NCMe) (Z = NCMe, acetonitrile)", "PBE0-D3(BJ)": 1.802}, {"member": "Co(CO)2(NO)(OH2) (Z = OH2, aqua)", "PBE0-D3(BJ)": 1.804}, {"member": "Co(CO)2(NO)(thf) (Z = thf, tetrahydrofuran)", "PBE0-D3(BJ)": 1.803}, {"member": "Co(CO)2(NO)(SMe2) (Z = SMe2, dimethyl sulfide)", "PBE0-D3(BJ)": 1.794}]}]}